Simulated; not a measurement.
{"formula": "AgAu7Zn2", "space_group": "I4/mmm", "property": "electric field gradients and quadrupole couplings", "method": {"name": "r²SCAN", "program": "dft", "known_error": "These runs use's own PAW data, which differ from the ground state's."}, "notes": ["The gradients are for atoms at rest. Vzz is the tensor's principal value of largest size. A coupling is the size of eQVzz/h, for the isotope's tabulated quadrupole moment Q (Stone, IAEA, INDC(NDS)-0833, 2021). A site's number counts its element's sites in the structure's order.", "Spin–orbit coupling is left out, which can move the gradients at and beside Au. In our tests it moved some heavy elements' by next to nothing, and Bi's in Bi₂Se₃ by over half."], "caution": "Some of these results are doubtful; see the notes after them.", "structure": {"cell": {"a": 3.962, "c": 23.056}, "sites": [["Ag", "2a", 0, 0, 0], ["Au", "2b", 0, 0, 0.5], ["Au", "4d", 0, 0.5, 0.25], ["Au", "8g", 0, 0.5, 0.0964], ["Zn", "4e", 0, 0, 0.3274]], "relaxed_in": "r²SCAN", "starting_structure": "a calculated one from the Alexandria database"}, "values": {"sites": {"Ag": {"Vzz_1e21_V_per_m2": 0.34, "asymmetry": 0.0}, "Au1": {"Vzz_1e21_V_per_m2": -2.72, "asymmetry": 0.0, "Vzz_axis": "along c", "isotope": "197Au", "quadrupole_coupling_size_MHz": 36.0, "highest_NQR_line_MHz": 18.0}, "Au2": {"Vzz_1e21_V_per_m2": 19.5, "asymmetry": 0.0, "Vzz_axis": "along c", "isotope": "197Au", "quadrupole_coupling_size_MHz": 258, "highest_NQR_line_MHz": 129}, "Au3": {"Vzz_1e21_V_per_m2": 10.1, "asymmetry": 0.47, "Vzz_axis": "along c", "isotope": "197Au", "quadrupole_coupling_size_MHz": 134, "highest_NQR_line_MHz": 69.4}, "Zn": {"Vzz_1e21_V_per_m2": -3.95, "asymmetry": 0.0, "isotope": "67Zn", "quadrupole_coupling_size_MHz": 11.6, "highest_NQR_line_MHz": 3.49}}}, "ground_state": {"method": "r²SCAN", "program": "dft", "energy_above_hull_meV_per_atom": 41, "magnetic_order": "none"}, "notes_on_the_results": {"notes": ["By Löwdin's projections in the DFT code, Au1's d orbitals hold 9.81 electrons, and dxy + dx²−y² − (dxz + dyz)/2 − dz² is +0.01, with z along the axis of Vzz; Au2's d orbitals hold 9.76 electrons, and dxy + dx²−y² − (dxz + dyz)/2 − dz² is −0.04, with z along the axis of Vzz; Au3's d orbitals hold 9.77 electrons, and dxy + dx²−y² − (dxz + dyz)/2 − dz² is −0.03, with z along the axis of Vzz. These counts move charge from anions to cations, so they compare only between sites with like neighbours, and to about 0.03 electron. A positive imbalance makes Vzz more positive, but uneven p orbitals, which aren't counted, often outweigh it.", "The gradient at Au1, Au2 and Au3 is less sure than the known error says. Those of linear gold(I) were 11 to 38% too small, and those of square-planar gold(III) up to 1.9 mm/s off, most of all where the measured one is near zero.", "At Ag and Zn, a coarser mesh of k-points may change the gradient by up to a quarter, or by 0.04 × 10²¹ V/m² where it is small."]}, "run_times": {"this_property": ["r²SCAN single point with electric field gradients (10 atoms, 2,304 k-points): 74 s on 4 vCPUs (Intel Xeon).", "r²SCAN single point with electric field gradients on a coarser k-mesh as a check (10 atoms, 1,024 k-points): 97 s on 4 vCPUs (Intel Xeon).", "r²SCAN single point (10 atoms, 675 k-points): 29 s on 4 vCPUs (AMD EPYC).", "Together these used 13 vCPU-minutes."]}}